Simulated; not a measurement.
{"formula": "Cs2AgNbS4", "space_group": "Fddd", "property": "band gap", "method": {"name": "HSE06, without phonons or spin–orbit coupling, but for the values that name the coupling", "program": "dft", "known_error": "In our tests on nine compounds of Cu with an early transition metal, HSE06 was usually too wide, by 0.3 eV on average, and in two such oxides of Ag it was within 0.25."}, "notes": ["HSE06's band edges were sought on its k-mesh, at points where the ground state's bands lie at or near their edges, and where its own levels pointed to a narrower gap. So a place that symmetry doesn't fix is usually taken from those bands, and is only rough.", "Coordinates of k are in the reciprocal axes of the conventional cell.", "The remaining notes are on the crystal's structure and ground state.", "A crystal with this formula and space group has been made, but this one began from another, predicted structure, and needn't have the same arrangement of atoms."], "values": {"band_gap_eV": 2.79, "gap_type": "indirect", "valence_top_at": "near k = (0.53, 0, 0)", "conduction_bottom_at": "Γ", "least_direct_gap_eV": 2.97, "least_direct_gap_at": "near k = (0.51, 0, 0.01)", "band_gap_with_spin_orbit_eV": 2.79}, "structure": {"origin_choice": 2, "cell": {"a": 5.901, "b": 13.972, "c": 24.26}, "sites": [["Cs", "16g", 0.125, 0.125, 0.3005], ["Ag", "8a", 0.125, 0.125, 0.125], ["Nb", "8b", 0.125, 0.125, 0.625], ["S", "32h", 0.0942, 0.2771, 0.8207]], "relaxed_in": "r²SCAN+rVV10", "starting_structure": "a calculated one from the Alexandria database"}, "ground_state": {"method": "r²SCAN+rVV10", "program": "dft", "energy_above_hull_meV_per_atom": 12, "band_gap_eV": 2.16, "magnetic_order": "none"}, "notes_on_the_results": {"notes": ["Spin–orbit coupling doesn't change the gap in r²SCAN on this structure, and so is taken not to change HSE06's.", "The remaining notes are on the crystal's structure and ground state.", "The crystal lies 12 meV per atom above another structure of this formula, a measured one (COD 4027803) in space group Fddd too but with its atoms arranged differently."]}, "run_times": {"this_property": ["HSE06 single point with band energies (16 atoms, 24 k-points, bands at 2 k-points): 30 s on 32 vCPUs (Intel Xeon).", "r²SCAN single point, 2 runs (16 atoms): 16 s (20 k-points) and 30 s (80 k-points) on 4 vCPUs (Intel Xeon).", "r²SCAN single point with band energies, 3 runs (16 atoms, 20 k-points): from 9 s (bands at 30 k-points) to 14 s (bands at 34 k-points) on 16 vCPUs (Intel Xeon), summing to 37 s.", "r²SCAN+SOC single point with band energies (16 atoms, 20 k-points, with a search for the band edges over many further k-points): 32 s on 16 vCPUs (Intel Xeon).", "Together these used 37 vCPU-minutes.", "Of these, the runs added for a study of the band edges with spin–orbit coupling (methods run: r²SCAN, r²SCAN+SOC) used 21 vCPU-minutes.", "A calculation may also rest on runs that weren't added for it."]}}